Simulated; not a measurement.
{"formula": "Ba2BiFeO6", "space_group": "Fm-3m", "property": "altermagnetism and spin splitting", "method": {"name": "r²SCAN+U (U = 2.5 eV on Fe)", "program": "dft", "known_error": "Its classing of a given order agreed with a second analysis for all 137 antiferromagnets in our tests, so it is as sure as the calculated order and structure."}, "notes": ["These values belong to the calculated collinear order, which may well not be the real one, and another order would have others.", "The values leave out spin–orbit coupling.", "The remaining notes are on the crystal's structure and ground state.", "In our tests on oxides, the gap in r²SCAN with a U missed measured ones by 0.5 eV on average, and was about as often too wide as too narrow.", "r²SCAN+U can choose the wrong magnetic order, or give one to a crystal that really has none."], "caution": "The crystal's structure or ground state is in some doubt; see the notes after the results.", "values": {"is_altermagnet": false, "largest_spin_moment_within_a_sphere_μB": 3.93}, "structure": {"cell": {"a": 8.266}, "sites": [["Ba", "8c", 0.25, 0.25, 0.25], ["Bi", "4a", 0, 0, 0], ["Fe", "4b", 0.5, 0.5, 0.5], ["O", "24e", 0.2554, 0, 0]], "relaxed_in": "r²SCAN+U (U = 2.5 eV on Fe)", "starting_structure": "a calculated one from the Alexandria database"}, "ground_state": {"method": "r²SCAN+U", "program": "dft", "energy_above_hull_meV_per_atom": 0, "magnetic_order": "antiferromagnetic"}, "notes_on_the_results": {"notes": ["In the calculated order, spins are opposed in 2/3 of the Fe–Fe pairs at 5.84 Å and in none at 8.27 Å. The real crystal's pattern can be another.", "It isn't an altermagnet, since a translation takes one spin's atoms to the other's, which makes the two spins' bands the same at every k-point. None of the orders that were searched is one.", "The remaining notes are on the crystal's structure and ground state.", "In its magnetic order, a distortion strains the crystal by up to 0.2%, which is averaged out in the structure that is given."]}}